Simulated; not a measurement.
{"formula": "BaCu2SiTe4", "space_group": "I222", "property": "Seebeck coefficient against doping and temperature", "of": {"carriers": "holes"}, "method": {"name": "Boltzmann equation at a constant relaxation time, on HSE06's bands with spin–orbit coupling, as our own script fitted them to its levels and r²SCAN's", "program": "The DFT code and BoltzTraP2 26.3.1", "known_error": "In our tests on five undoped semimetals at 300 K, it had the wrong sign in two, and missed the measured coefficients by 8 to 79 μV/K, while it gave another, Fe₂VAl, a false gap of about 1 eV. In later tests with the DFT code on ScAs and WSi₂, whose bands overlap by over 1 eV, it had the right signs, and missed their small coefficients by up to 7 μV/K. In our tests on 16 doped crystals with gaps under 1 eV in r²SCAN, it missed 66 measured coefficients by 20 μV/K in the median, and nine in ten by under 70."}, "notes": ["BoltzTraP2 interpolated the bands from 113 k-points that symmetry leaves distinct, and misses further points near the edges by about 2 meV.", "The undoped values hang on the gap, and the coefficient above all on the assumption that electrons and holes have the same relaxation time. At 300 and 600 K they hold only for a perfect crystal, since a real one's defects can outnumber so few carriers. At 300 K the coefficient can be tens of μV/K off, since the sums count no state over 18 kT from the Fermi level.", "Each mass is that of one parabolic band with as many holes and the same conductivity or Seebeck coefficient. Those are of the holes alone, and count the undoped crystal's own among them.", "The values without an axis are for grains of all orientations side by side.", "While one sign of carrier conducts, the coefficient depends on how the relaxation time changes with energy, and not on its length. The second set of values has scattering in proportion to the density of states, which in doped crystals missed measurements by more, nearly always falling short, and sometimes had the wrong sign.", "The highest power factor is sought among the dopings of 10¹⁷ to 10²¹ per cm³ that give the coefficient the carriers' own sign, and leave the Fermi level within 0.5 eV of the gap.", "Doping only moves the Fermi level in the static crystal's bands, which is crude at 10²¹ per cm³. Phonon drag and polarons are left out, and whether the crystal can be so doped or so heated isn't calculated.", "The remaining notes are on the crystal's structure and ground state.", "The ground state's two gaps alone don't show whether spin–orbit coupling has inverted the bands.", "r²SCAN+rVV10 puts Cu's and Ag's filled d levels too high, so such a compound's gap is typically 0.6 to 1.1 eV too narrow, and can close."], "caution": "Some of these results are doubtful; see the notes after them.", "values": {"net_doping_per_cm3": [1e+18, 1e+19, 1e+20, 1e+21], "seebeck_coefficient_microvolt_per_K": {"300 K": [396, 203, 63, null], "600 K": [476, 287, 116, null], "900 K": [195, 331, 158, null]}, "seebeck_coefficient_with_scattering_by_density_of_states_microvolt_per_K": {"300 K": [356, 164, 35, null], "600 K": [421, 238, 72, null], "900 K": [44, 270, 104, null]}, "seebeck_coefficient_by_axis_microvolt_per_K": {"a": {"300 K": [408, 214, 72, null], "600 K": [483, 303, 131, null], "900 K": [26, 343, 178, null]}, "b": {"300 K": [395, 202, 62, null], "600 K": [477, 286, 114, null], "900 K": [320, 332, 153, null]}, "c": {"300 K": [394, 200, 60, null], "600 K": [469, 282, 112, null], "900 K": [151, 324, 154, null]}}, "conductivity_over_relaxation_time_1e18_per_ohm_m_s": {"300 K": [0.063, 0.64, 5.9, null], "600 K": [0.062, 0.61, 5.7, null], "900 K": [0.11, 0.57, 5.3, null]}, "conductivity_over_relaxation_time_by_axis_1e18_per_ohm_m_s": {"a": {"300 K": [0.027, 0.28, 3.0, null], "600 K": [0.029, 0.29, 3.0, null], "900 K": [0.076, 0.3, 3.0, null]}, "b": {"300 K": [0.096, 0.97, 8.9, null], "600 K": [0.093, 0.92, 8.5, null], "900 K": [0.14, 0.86, 7.8, null]}, "c": {"300 K": [0.066, 0.66, 5.8, null], "600 K": [0.063, 0.61, 5.5, null], "900 K": [0.12, 0.57, 5.1, null]}}, "undoped_seebeck_coefficient_microvolt_per_K": {"300 K": -171, "600 K": -92, "900 K": -71}, "undoped_seebeck_coefficient_with_scattering_by_density_of_states_microvolt_per_K": {"300 K": -446, "600 K": -250, "900 K": -188}, "undoped_seebeck_coefficient_by_axis_microvolt_per_K": {"a": {"300 K": -631, "600 K": -335, "900 K": -236}, "b": {"300 K": 258, "600 K": 152, "900 K": 108}, "c": {"300 K": -256, "600 K": -148, "900 K": -117}}, "undoped_conductivity_over_relaxation_time_1e18_per_ohm_m_s": {"300 K": 1.1e-05, "600 K": 0.0088, "900 K": 0.1}, "undoped_conductivity_over_relaxation_time_by_axis_1e18_per_ohm_m_s": {"a": {"300 K": 8.4e-06, "600 K": 0.0071, "900 K": 0.087}, "b": {"300 K": 1.1e-05, "600 K": 0.0093, "900 K": 0.11}, "c": {"300 K": 1.2e-05, "600 K": 0.0098, "900 K": 0.11}}, "undoped_carriers_of_each_sign_per_cm3": {"300 K": 71000000000000.0, "600 K": 6e+16, "900 K": 7.5e+17}, "fermi_level_below_the_valence_band_top_eV": {"300 K": [-0.06, 0.01, 0.16, null], "600 K": [-0.17, -0.04, 0.14, null], "900 K": [-0.27, -0.11, 0.11, null]}, "conductivity_mass_in_electron_masses": {"300 K": [0.45, 0.44, 0.48, null], "600 K": [0.46, 0.46, 0.5, null], "900 K": [0.49, 0.5, 0.53, null]}, "seebeck_mass_in_electron_masses": {"300 K": [0.47, 0.46, 0.46, null], "600 K": [0.46, 0.46, 0.47, null], "900 K": [0.47, 0.47, 0.47, null]}, "highest_power_factor_over_relaxation_time_1e10_W_per_m_K2_s": {"300 K": 2.9, "600 K": 7.8, "900 K": 13}, "doping_at_that_power_factor_per_cm3": {"300 K": 3e+19, "600 K": 7e+19, "900 K": 1e+20}, "seebeck_coefficient_at_that_power_factor_microvolt_per_K": {"300 K": 133, "600 K": 138, "900 K": 147}, "gap_of_these_bands_eV": 0.59}, "structure": {"cell": {"a": 6.984, "b": 8.055, "c": 8.692}, "sites": [["Ba", "2a", 0, 0, 0], ["Cu", "4j", 0, 0.5, 0.1469], ["Si", "2c", 0, 0, 0.5], ["Te", "8k", 0.2126, 0.1805, 0.6657]], "relaxed_in": "r²SCAN+rVV10", "starting_structure": "a calculated one from the Alexandria database"}, "ground_state": {"method": "r²SCAN+rVV10", "program": "dft", "energy_above_hull_meV_per_atom": 84, "magnetic_order": "none"}, "notes_on_the_results": {"notes": ["The bands are r²SCAN's, corrected by a fit to HSE06's own levels at 37 k-points. Near the edges the fit misses a point that is left out of it by about 2 meV, on average.", "The bands have a gap of 0.59 eV, against a gap of 0.09 eV in r²SCAN with spin–orbit coupling. HSE06 was made self-consistent on a thin k-mesh, which can widen a narrow gap by about 0.05 eV.", "Within 0.3 eV of their top, the valence bands have maxima at the zone-boundary point k = (0, 0, 1) (one valley). Here k is in the reciprocal axes of the conventional cell. Valleys with a barrier of under 15 meV between them count as one.", "If the real crystal has a gap, even HSE06 may leave it too narrow or closed, since the structure was relaxed without one, which can move the bonds that set it.", "The undoped crystal's own electrons and holes change the coefficient by 10 μV/K or more up to 10¹⁸ per cm³ at 900 K, and the second set's often at heavier doping and lower temperature too. Those values hang on the gap, and on giving electrons and holes the same relaxation time.", "A null Seebeck coefficient at one doping is where the Fermi level would lie over 0.5 eV beyond the gap, which wasn't calculated."]}, "run_times": {"this_property": ["r²SCAN single point, 3 runs (8 atoms): from 10 s (45 k-points) to 52 s (7×7×7 k-mesh) on 4 vCPUs (Intel Xeon), summing to 96 s.", "r²SCAN single point with band energies, 2 runs (8 atoms, 96 k-points): 23 s (bands at 542 k-points) and 26 s (bands at 109 k-points) on 16 vCPUs.", "r²SCAN single point with band energies (8 atoms, 96 k-points, bands at 18 k-points): 25 s on 4 vCPUs (Intel Xeon).", "r²SCAN+SOC single point with band energies, 5 runs (8 atoms, 96 k-points): from 14 s (bands at 50 k-points) to 43 s (bands at 38 k-points) on 16 vCPUs, summing to 1.9 min.", "Gaussian-process model of a hybrid's correction to the bands, 3 runs: 1 s each on 4 vCPUs (AMD EPYC), summing to 3 s.", "HSE06+SOC single point with band energies, 2 runs (8 atoms, 16 k-points, light settings): 4.0 min (bands at 13 k-points) and 5.0 min (bands at 18 k-points) on 16 vCPUs (Intel Xeon).", "BoltzTraP2, band interpolation and Boltzmann transport (8 atoms, 6 bands, 113 irreducible k-points): 2 s on 4 vCPUs (AMD EPYC).", "BoltzTraP2, band interpolation and search for valleys (8 atoms, 6 bands, 113 irreducible k-points): 1 s on 4 vCPUs (AMD EPYC).", "Together these used 3.3 vCPU-hours."]}}